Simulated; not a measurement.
{"step": "TiNBr2* + H* → TiNBr* + HBr*", "face": "TiN(100)", "about": "Part of a network of reactions for the thermal atomic layer deposition of TiN on itself. The slab was cut from the crystal at rev-vdW-DF2's lattice (a = 4.230 Å), and is 6.4 Å thick, with its lowest 50% of atoms held and N and Ti outermost. In rev-vdW-DF2 it had the lowest surface energy of 6 endings with the film's own formula, of 6 low-index faces that aren't polar, each in its smallest cell. In rev-vdW-DF2's tests of this slab with Cl, CO and an adatom, a finer k-mesh than the energies' moved an energy of adsorption by up to 0.03 eV (1.4%), a wider cell (where the site was the same) by 0.010 eV (0.5%), and more held layers by 0.12 eV (6.2%), where the percentages are of those energies' mean size. Its low work function can bring the program's warning of density in the vacuum, but 7.5 Å more vacuum moved the energies of NH₃, NH₂ and Br by under 0.001 eV (0.1% of their binding). Vibrations are taken on a rigid slab, so by the reduced mass the stretch of a bond to one of its N, other than H's, can be a quarter or more too low.", "method": "Plane-wave PAW DFT in our DFT code. rev-vdW-DF2 made the structures and vibrations, from starts that learned potentials proposed, and r²SCAN+rVV10, optB88-vdW and RPBE are single points on those structures. optB88-vdW is close kin to rev-vdW-DF2, so their agreement shows little, and RPBE has no dispersion, so it binds large fragments too weakly. A star marks what is adsorbed. Each fragment is alone in its cell on a clean face, where a film that grows is crowded and rough. Energies are electronic, with no zero-point energy unless they say so. The slab is Ti48N48, with its lowest 48 atoms held, in a cell of 1.07 nm² by 25 Å, with a dipole correction. Its k-mesh is 2×2 shifted for structures and 3×3 for energies, which are extrapolated from a Gaussian smearing of 0.2 eV. Each energy had a search for lower electronic states. rev-vdW-DF2's also tested for a magnet, and the other methods have spin only where it found one. Wavenumbers are with the slab held still, so by the reduced mass the stretch of a bond to one of its atoms is too low, by up to about half where that atom is much the lighter. Reactants and products are each at their lowest found, and apart, from runs that aren't among those timed here. Atoms count as bonded within 1.22 times the sum of their covalent radii plus 0.1 Å, and hollows of different stacking aren't told apart.", "search": "The learned potential PET-MAD began 36 scans and 80 guesses with the bonds half made, and refined the lowest, which it also tried at 24 other places. Another learned potential climbed from 32 copies of the lowest tops. DFT tried 2 of the lowest paths, and a lower one may exist. Moves between sites and conformers are taken to be faster than the step. One calculator jumped between all these structures, which is the likely cause of any warning on its trajectory's energy.", "known_errors": ["Against 15 barriers of small molecules on Ru, Rh, Ir and NiAl, derived from measurements (three are those of functionals that match molecular beams, one of them RPBE), the mean absolute error was 0.41 eV (46% of the mean size) in rev-vdW-DF2, 0.50 (55%) in r²SCAN+rVV10, 0.35 (39%) in optB88-vdW and 0.16 (18%) in RPBE. On average rev-vdW-DF2 put the 7 from the gas 0.56 eV (77%) too low, the 5 splittings on the surface 0.29 eV (31%) too low and the 3 recombinations 0.28 eV (22%) too high. In rev-vdW-DF2, 29 differences between them of over 0.2 eV (0.87 on average) were 58% off, and 86% had the right sign. So rev-vdW-DF2 missed our pass mark (0.2 eV and 25%, with differences under 50% off and 85% right in sign). RPBE met it. Trends between faces are barely tested. No measured case had a halogen, a precursor or a large ligand, or was on Mo or a silicide.", "In all 26 whole reactions that were checked against tabulated enthalpies (of metal halides, carbonyls and RuO₄), all four methods put the way from the gaseous precursor to the film too far uphill, by a mean 1.6 to 1.9 eV a molecule (47% to 57% of the mean size). Their spread doesn't show this error, and how it's shared among the steps is unknown.", "A random 162 steps were searched again on PET-MAD alone, about three times as hard and from another seed. In rev-vdW-DF2 its top was over 0.1 eV lower (about 14% of a typical barrier) in 24, and that much higher in 11. Only 10 of the lower ones were converged saddles that lead to the products, and those were at most 0.5 eV lower.", "As a test of the program alone, VASP made r²SCAN+rVV10 single points on the same structures for 1099 steps of smaller fragments without spin. Its barriers differed from our DFT code's by a mean 0.004 eV (0.6% of their mean size), and by at most 0.03."], "outcome": "On the lowest proposed path DFT couldn't converge this step's saddle, so the barrier is only an estimate, which may be too high or too low. The top is no stationary point: DFT relaxed it with its reacting coordinates held where PET-MAD's path was highest, and with springs on any other bond within the adsorbate that was about to part. ", "in_rev-vdW-DF2": {"apart": {"TiNBr2*": "Ti to 1 N and 4 Ti; Br to 1 Ti (×2); N to 1 Ti", "H*": "H to 1 Ti", "TiNBr*": "Ti to 1 N and 4 Ti; Br to 1 Ti; N to 1 Ti"}, "at_the_top": {"bonds_to_the_slab_Å": {"Ti1–N(s)": [1.93], "Ti1–Ti(s)": [2.74, 2.91, 3.06, 3.14], "Br2–Ti(s)": [2.79], "Br3–Ti(s)": [2.88], "N4–Ti(s)": [1.83]}, "own_bonds_Å": {"Ti1–Br3": 2.52, "Ti1–N4": 1.78, "Br2–H5": 1.48}, "bader_charge_e": -0.7, "bader_charges_e": {"Ti1": 1.38, "Br2": -0.25, "Br3": -0.68, "N4": -1.23, "H5": 0.07}, "work_function_eV": {"clean": 3.17, "with_it": 4.26}, "d_band_centre_of_the_bonded_atoms_when_clean_eV": 0.79, "largest_move_of_a_slab_atom_Å": 0.41, "wavenumbers_cm-1": "172i 20 44 45 63 73 102 132 193 241 327 353 605 761 1741"}}, "notes": ["HBr* has no energy, as it relaxed to Br* + H*."], "doubts": ["Some of these results are doubtful; see the notes after them."], "notes_on_the_results": {"doubts": ["No minimum was found for HBr on this face, so the barrier leaves out the products. With HBr as a gas they lie 2.68 eV above the reactants in rev-vdW-DF2, and 0.53 eV above this top, so freeing it takes at least that much more."]}, "run_times": ["a search for a fragment's poses with the learned potential PET-MAD (100 atoms): 317 s on 16 vCPUs (Intel Xeon).", "a search for a step's saddles with the learned potential PET-MAD (101 atoms): 1,719 s on 16 vCPUs (Intel Xeon).", "rev-vdW-DF2 search for a saddle and its ends in our DFT code, with the learned potential PET-MAD choosing the steps, 2 runs (101 atoms): 567 to 4,848 s each on 16 vCPUs (AMD EPYC).", "rev-vdW-DF2 relaxation of a slab in our DFT code (96 atoms): 72 s on 16 vCPUs (Intel Xeon).", "rev-vdW-DF2 single point on a slab in our DFT code, with a search for lower electronic states, 2 runs (96 atoms): 53 to 339 s each on 16 vCPUs (AMD EPYC, Intel Xeon).", "r²SCAN+rVV10 single point on a slab in our DFT code, with a search for lower electronic states, 2 runs (96 to 101 atoms): 141 to 314 s each on 16 vCPUs (AMD EPYC).", "optB88-vdW single point on a slab in our DFT code, with a search for lower electronic states, 2 runs (96 to 101 atoms): 53 to 73 s each on 16 vCPUs (AMD EPYC).", "RPBE single point on a slab in our DFT code, with a search for lower electronic states, 2 runs (96 to 101 atoms): 45 to 125 s each on 16 vCPUs (AMD EPYC, Intel Xeon).", "searches for saddles and their ends with a learned potential, and not DFT (101 atoms): 26 s on one shared H100.", "rev-vdW-DF2 single point on a slab in our DFT code, with a search for lower electronic states (101 atoms): 315 s on 32 vCPUs (Intel Xeon).", "rev-vdW-DF2 force constants of an adsorbate by finite differences in our DFT code (101 atoms): 920 s on 16 vCPUs (AMD EPYC)."]}